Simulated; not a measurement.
{"material": "Ag(001) on ZnTiO₃(10−14) (ilmenite structure)", "family": "metal films on oxides and halides", "design": {"metal": "Ag(001)", "substrate": "ZnTiO3(10-14)"}, "interface": "Ag(001) on ZnTiO₃(10−14) (ilmenite structure)", "metal_structure": "fcc", "model": "A clean film on a clean face, at 0 K. It is strained to a common cell with at least six of its atoms to a layer, and never to a smaller one or a multiple of that, even where the two lattices match, so it usually meets the face at many different sites. The work of adhesion is the work to part them, or twice the metal's surface energy if that is less. The contact angle follows from it by the Young–Dupré equation.", "method": "r²SCAN+rVV10 with PAW at 450 eV, in the DFT code. The learned potential PET-MAD searched for the face's reconstruction and the film's placing, and DFT relaxed the lowest that it found, with the ceramic's lower half held and the film's outer layers rigid. There is no dipole correction. Each material's crystal and surface energy, and an insulator's band edges, were calculated once beforehand, and aren't among this design's timed runs.", "check_against_measurements": {"summary": "The work of adhesion was compared with published wetting, mostly read at second hand (Harding 1970, Ogino 1973, Li 1992, Gladkikh 2015, and others). Nearly all is of liquid drops, whose works were divided by 0.78, the median ratio of the liquids' measured tensions to the calculated surface energies. On 46 pairs, changes were 0.73 J/m² off, against 0.84 for predicting none, but changes of substrate alone were no better than predicting none, and Fe, Co and Ni on silica came out about 1 J/m² too low. So the least change is supported only for a change of metal. A single contact angle, fitted to all pairs, does better, at 0.60. Pairs that reacted in the laboratory were left out, though some are allowed here, such as Ti on MgO. The angle was not scored, and the height and the barrier are unchecked. Three pairs that were found later, on Y₂O₃ and BaTiO₃, were missed by 0.4 to 0.6 J/m², and leave those figures nearly as they are. Only 16 of the listed crystals were compared, so the rest are unchecked, as are films of Sb, Bi and compounds.", "properties": {"work of adhesion": {"bar": "missed, with an error in a change of 0.73 J/m² where at most 0.45 was allowed, and 73% of signs right where 80% were needed", "least_change_taken_as_resolved": "0.8 J/m²"}}, "failed": {"a work of adhesion's change between two substrates": "an error in a change of 0.68 J/m², against a bar of 0.45 and 0.60 for predicting no change"}}, "warnings": ["There is no Hubbard U, and no spin unless the metal is a magnet, so electrons that pass to the oxide's cations are poorly described."], "work_of_adhesion_J_per_m2": 0.81, "work_to_part_J_per_m2": 0.81, "work_to_part_before_sides_relax_J_per_m2": 1.02, "work_to_part_by_PET_MAD_J_per_m2": 0.47, "given_back_as_sides_relax_J_per_m2": {"film": 0.04, "ceramic": 0.17}, "contact_angle_degrees": 112, "metal_surface_energy_J_per_m2": 1.29, "ceramic_surface_energy_mean_of_both_faces_J_per_m2": 1.14, "first_layer_above_highest_ceramic_atom_angstrom": 1.79, "first_layer_to_nearest_ceramic_atom": {"Ag–O": {"least_angstrom": 2.15, "mean_angstrom": 2.66, "film_atoms": 9, "film_atoms_near_the_least": 4, "near_means_within_angstrom": 0.35}, "Ag–Ti": {"least_angstrom": 3.3, "mean_angstrom": 3.58, "film_atoms": 9, "film_atoms_near_the_least": 5, "near_means_within_angstrom": 0.35}, "Ag–Zn": {"least_angstrom": 3.02, "mean_angstrom": 3.46, "film_atoms": 9, "film_atoms_near_the_least": 5, "near_means_within_angstrom": 0.35}}, "in_the_top_angstrom_of_a_cell_of_the_bare_face": "3 O and 1 Ti", "area_angstrom2": 75.3, "film_principal_strains": [0.045, -0.0361], "angle_as_laid_between_film_shortest_in_plane_bond_and_face_shortest_repeat_degrees": 36.3, "k_mesh": [3, 3, 1], "electron_barrier_with_HSE06_edges_eV": 1.1, "ceramic_HSE06_gap_on_its_mesh_eV": 4.86, "barrier_range_over_the_middle_atoms_eV": 0.19, "barrier_definition": "The bulk's HSE06 conduction edge, lined up on the electrostatic potential at the slab's middle atoms, less the slab's r²SCAN+rVV10 Fermi level. The range is the span of those atoms' line-ups. That span is between single sites of a thin, relaxed slab, and isn't the mean's error. In 173 test designs the innermost atoms alone moved the mean by at most about 0.25 eV.", "bulk_HSE06_and_r2SCAN_edges_seconds_on_16_CPUs": 42, "crystals": ["ZnTiO₃ is indexed in R-3, with a = 5.060 Å, c = 13.821 Å, as DFT relaxed it. It started from the Materials Project's entry mp-14142, which PET-MAD relaxed first."], "structure_relaxed_by_PET_MAD": {"cell_angstrom": [[-8.998, 0.0, 0.0], [-3.307, -8.368, 0.0], [0.0, 0.0, 29.695]], "elements": ["O", "O", "O", "O", "O", "O", "Ti", "Ti", "Zn", "Zn", "Zn", "Zn", "Ti", "Ti", "O", "O", "O", "O", "O", "O", "O", "O", "O", "O", "O", "O", "Ti", "Ti", "Zn", "Zn", "Zn", "Zn", "Ti", "Ti", "O", "O", "O", "O", "O", "O", "O", "O", "O", "O", "O", "O", "Ti", "Ti", "Zn", "Zn", "Zn", "Zn", "Ti", "Ti", "O", "O", "O", "O", "O", "O", "O", "O", "O", "O", "O", "O", "Ti", "Ti", "Zn", "Zn", "Zn", "Zn", "Ti", "Ti", "O", "O", "O", "O", "O", "O", "Ag", "Ag", "Ag", "Ag", "Ag", "Ag", "Ag", "Ag", "Ag", "Ag", "Ag", "Ag", "Ag", "Ag", "Ag", "Ag", "Ag", "Ag", "Ag", "Ag", "Ag", "Ag", "Ag", "Ag", "Ag", "Ag", "Ag", "Ag", "Ag", "Ag", "Ag", "Ag", "Ag", "Ag", "Ag", "Ag"], "positions_angstrom": [[-6.802, -0.407, 5.5], [-3.957, -4.591, 5.5], [-6.666, -5.399, 6.198], [-0.514, -1.215, 6.198], [-4.356, -2.062, 6.19], [-10.509, -6.246, 6.19], [-5.455, -4.013, 6.454], [-11.608, -8.197, 6.454], [-2.47, -1.832, 6.655], [-8.622, -6.016, 6.655], [-5.89, -7.007, 7.048], [-8.736, -2.823, 7.048], [-5.7, -1.007, 6.8], [-2.854, -5.19, 6.8], [-6.77, -2.7, 7.012], [-3.925, -6.884, 7.012], [-7.93, -7.768, 7.207], [-1.778, -3.585, 7.207], [-7.396, -0.216, 7.992], [-4.551, -4.4, 7.992], [-2.479, -0.523, 8.17], [-8.632, -4.707, 8.17], [-5.168, -1.37, 8.869], [-2.322, -5.554, 8.869], [-6.362, -6.394, 8.982], [-9.208, -2.211, 8.982], [-7.488, -8.191, 9.166], [-10.333, -4.007, 9.166], [-7.226, -1.888, 9.307], [-4.381, -6.072, 9.307], [-4.511, -3.128, 9.562], [-10.664, -7.312, 9.562], [-1.487, -1.034, 9.673], [-7.639, -5.218, 9.673], [-8.716, -6.983, 9.889], [-2.563, -2.799, 9.889], [-3.767, -7.856, 9.955], [-6.612, -3.672, 9.955], [-3.132, -0.254, 10.688], [-9.285, -4.438, 10.688], [-7.245, -0.645, 10.946], [-4.405, -4.826, 10.943], [-7.069, -5.624, 11.654], [-0.919, -1.44, 11.657], [-4.988, -2.302, 11.729], [-11.139, -6.487, 11.724], [-6.056, -4.072, 11.916], [-12.212, -8.254, 11.915], [-3.028, -1.987, 11.981], [-9.175, -6.185, 11.972], [-6.443, -7.413, 12.238], [-9.281, -3.228, 12.225], [-6.229, -1.119, 12.431], [-3.378, -5.296, 12.424], [-4.49, -7.073, 12.639], [-7.333, -2.888, 12.648], [-8.524, -7.932, 12.761], [-2.374, -3.732, 12.746], [-7.918, -0.383, 13.467], [-5.075, -4.563, 13.467], [-2.985, -0.726, 13.614], [-9.139, -4.901, 13.573], [-5.754, -1.532, 14.446], [-2.913, -5.702, 14.414], [-6.937, -6.587, 14.595], [-9.774, -2.375, 14.623], [-8.016, -8.3, 14.737], [-1.883, -4.088, 14.718], [-4.98, -6.379, 14.57], [-7.814, -2.221, 14.583], [-5.103, -3.309, 15.048], [-11.244, -7.465, 14.997], [-2.061, -1.086, 15.13], [-8.241, -5.298, 15.093], [-9.323, -7.222, 15.434], [-3.179, -3.026, 15.434], [-4.221, -8.014, 15.441], [-7.077, -3.88, 15.442], [-3.596, -0.484, 16.126], [-9.778, -4.697, 16.05], [-9.797, -7.493, 17.981], [-12.73, -7.518, 17.93], [-12.79, -10.294, 18.094], [-12.827, -13.07, 18.229], [-15.747, -7.435, 18.039], [-15.863, -10.337, 18.049], [-15.895, -13.113, 17.994], [-9.88, -10.275, 18.023], [-18.779, -13.038, 17.968], [-8.111, -6.12, 20.091], [-11.166, -6.109, 20.068], [-11.279, -8.871, 20.063], [-11.304, -11.687, 20.111], [-14.136, -6.115, 20.033], [-14.287, -8.886, 20.053], [-14.382, -11.672, 20.083], [-17.292, -8.887, 20.048], [-17.342, -11.679, 20.065], [-9.701, -7.499, 22.157], [-12.7, -7.499, 22.157], [-12.803, -10.288, 22.157], [-12.906, -13.077, 22.157], [-15.699, -7.499, 22.157], [-15.802, -10.288, 22.157], [-15.905, -13.077, 22.157], [-9.804, -10.288, 22.157], [-18.904, -13.077, 22.157], [-8.15, -6.104, 24.195], [-11.149, -6.104, 24.195], [-11.252, -8.894, 24.195], [-11.355, -11.683, 24.195], [-14.148, -6.104, 24.195], [-14.251, -8.894, 24.195], [-14.354, -11.683, 24.195], [-17.25, -8.894, 24.195], [-17.353, -11.683, 24.195]]}, "structure_relaxed_by_DFT": {"cell_angstrom": [[-8.998, 0.0, 0.0], [-3.307, -8.368, 0.0], [0.0, 0.0, 29.695]], "elements": ["O", "O", "O", "O", "O", "O", "Ti", "Ti", "Zn", "Zn", "Zn", "Zn", "Ti", "Ti", "O", "O", "O", "O", "O", "O", "O", "O", "O", "O", "O", "O", "Ti", "Ti", "Zn", "Zn", "Zn", "Zn", "Ti", "Ti", "O", "O", "O", "O", "O", "O", "O", "O", "O", "O", "O", "O", "Ti", "Ti", "Zn", "Zn", "Zn", "Zn", "Ti", "Ti", "O", "O", "O", "O", "O", "O", "O", "O", "O", "O", "O", "O", "Ti", "Ti", "Zn", "Zn", "Zn", "Zn", "Ti", "Ti", "O", "O", "O", "O", "O", "O", "Ag", "Ag", "Ag", "Ag", "Ag", "Ag", "Ag", "Ag", "Ag", "Ag", "Ag", "Ag", "Ag", "Ag", "Ag", "Ag", "Ag", "Ag", "Ag", "Ag", "Ag", "Ag", "Ag", "Ag", "Ag", "Ag", "Ag", "Ag", "Ag", "Ag", "Ag", "Ag", "Ag", "Ag", "Ag", "Ag"], "positions_angstrom": [[-6.802, -0.407, 5.5], [-3.957, -4.591, 5.5], [-6.666, -5.399, 6.198], [-0.514, -1.215, 6.198], [-4.356, -2.062, 6.19], [-10.509, -6.246, 6.19], [-5.455, -4.013, 6.454], [-11.608, -8.197, 6.454], [-2.47, -1.832, 6.655], [-8.622, -6.016, 6.655], [-5.89, -7.007, 7.048], [-8.736, -2.823, 7.048], [-5.7, -1.007, 6.8], [-2.854, -5.19, 6.8], [-6.77, -2.7, 7.012], [-3.925, -6.884, 7.012], [-7.93, -7.768, 7.207], [-1.778, -3.585, 7.207], [-7.396, -0.216, 7.992], [-4.551, -4.4, 7.992], [-2.479, -0.523, 8.17], [-8.632, -4.707, 8.17], [-5.168, -1.37, 8.869], [-2.322, -5.554, 8.869], [-6.362, -6.394, 8.982], [-9.208, -2.211, 8.982], [-7.488, -8.191, 9.166], [-10.333, -4.007, 9.166], [-7.226, -1.888, 9.307], [-4.381, -6.072, 9.307], [-4.511, -3.128, 9.562], [-10.664, -7.312, 9.562], [-1.487, -1.034, 9.673], [-7.639, -5.218, 9.673], [-8.716, -6.983, 9.889], [-2.563, -2.799, 9.889], [-3.767, -7.856, 9.955], [-6.612, -3.672, 9.955], [-3.132, -0.254, 10.688], [-9.285, -4.438, 10.688], [-7.243, -0.664, 10.924], [-4.402, -4.842, 10.918], [-7.063, -5.639, 11.609], [-0.915, -1.453, 11.613], [-4.989, -2.334, 11.676], [-11.138, -6.52, 11.667], [-6.04, -4.094, 11.941], [-12.194, -8.278, 11.939], [-3.037, -2.027, 11.973], [-9.183, -6.23, 11.959], [-6.428, -7.408, 12.284], [-9.263, -3.22, 12.266], [-6.234, -1.164, 12.426], [-3.38, -5.343, 12.413], [-4.468, -7.093, 12.625], [-7.311, -2.909, 12.644], [-8.528, -7.979, 12.704], [-2.378, -3.778, 12.68], [-7.89, -0.388, 13.449], [-5.048, -4.574, 13.449], [-2.989, -0.778, 13.549], [-9.137, -4.953, 13.499], [-5.718, -1.586, 14.411], [-2.879, -5.748, 14.371], [-6.894, -6.642, 14.439], [-9.731, -2.426, 14.458], [-7.978, -8.355, 14.668], [-1.844, -4.131, 14.635], [-4.942, -6.371, 14.656], [-7.77, -2.229, 14.688], [-5.085, -3.371, 15.156], [-11.235, -7.513, 15.099], [-2.039, -1.17, 15.055], [-8.228, -5.386, 15.01], [-9.248, -7.237, 15.38], [-3.101, -3.034, 15.379], [-4.239, -8.089, 15.366], [-7.088, -3.969, 15.375], [-3.563, -0.507, 16.048], [-9.743, -4.725, 15.952], [-9.818, -7.486, 17.792], [-12.687, -7.515, 17.75], [-12.765, -10.288, 17.87], [-12.889, -13.064, 18.099], [-15.704, -7.419, 17.872], [-15.871, -10.35, 17.879], [-15.988, -13.123, 17.735], [-9.868, -10.258, 17.766], [-18.808, -13.034, 17.736], [-8.118, -6.117, 19.884], [-11.221, -6.102, 19.858], [-11.265, -8.876, 19.857], [-11.31, -11.675, 19.895], [-14.157, -6.105, 19.834], [-14.272, -8.892, 19.849], [-14.415, -11.66, 19.886], [-17.294, -8.882, 19.842], [-17.378, -11.669, 19.844], [-9.718, -7.492, 21.914], [-12.717, -7.492, 21.914], [-12.82, -10.282, 21.914], [-12.922, -13.071, 21.914], [-15.716, -7.492, 21.914], [-15.819, -10.282, 21.914], [-15.922, -13.071, 21.914], [-9.82, -10.282, 21.914], [-18.921, -13.071, 21.914], [-8.167, -6.098, 23.952], [-11.166, -6.098, 23.952], [-11.269, -8.887, 23.952], [-11.371, -11.676, 23.952], [-14.165, -6.098, 23.952], [-14.268, -8.887, 23.952], [-14.371, -11.676, 23.952], [-17.267, -8.887, 23.952], [-17.37, -11.676, 23.952]]}, "run_times": ["search of a film's placings with PET-MAD (116 atoms): 94 s on 16 vCPUs (AMD EPYC).", "r²SCAN+rVV10 relaxation of a slab, 5 runs (36 to 116 atoms): 39 to 316 s each on 16 vCPUs (AMD EPYC, Intel Xeon).", "r²SCAN+rVV10 levels of a slab (116 atoms): 84 s on 16 vCPUs (AMD EPYC)."]}